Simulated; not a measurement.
{"formula": "CsRb2PaS4", "space_group": "C2/m", "property": "relaxed structure and formation energy", "method": {"name": "r²SCAN+rVV10", "program": "dft", "known_error": "On compounds of Pa to Cm in our tests, with or without rVV10, it missed over 50 measured formation enthalpies by 0.07 to 0.08 eV per atom and 147 volumes by 2.2% on average. Its competing phases and elements may have used any of our builds. Put on one zero, their energies agreed within 0.13 meV per atom in nine of ten, but about one magnetic run in fifty ended in another state."}, "notes": ["A learned potential took the relaxation's first steps, and DFT finished it. No distortion of lower symmetry was looked for, except any that an order of spins or orbitals brings, so the crystal may be unstable against one.", "The values with spin–orbit coupling rest on a further run, with no atom moved. All the others leave it out. With Pa to Cm we haven't tested the coupling's effect on the formation energy against measurement, and it can differ much between functionals and between programs.", "The hull is built from a list of measured and predicted phases of these elements, in the same method. Most of those were relaxed by a learned potential and then loosely by DFT, which in a few left the potential's cell as it was.", "In our tests the cohesive energies of Th to Cm missed by up to 1 eV per atom.", "A label such as S1 counts that element's sites, in the structure's order.", "The formation energy is relative to bcc Cs, bcc Rb, tetragonal Pa and orthorhombic S₈.", "Our list of phases has no other structure of this formula, so none was compared.", "Few compounds of Pa have been made, so a missing competing phase is likelier than usual.", "Protactinium has no stable isotope, so this crystal is radioactive.", "The gap in r²SCAN+rVV10 is typically 20 to 30% too narrow, by our tests.", "With spin–orbit coupling a gap in r²SCAN+rVV10 is usually too narrow, so it needn't be nearer the real one than the gap without."], "structure": {"cell": {"a": 14.873, "b": 4.214, "c": 8.31, "beta": 105.88}, "sites": [["Cs", "2a", 0, 0, 0], ["Rb", "4i", 0.2694, 0, 0.7605], ["Pa", "2d", 0, 0.5, 0.5], ["S", "4i", 0.0973, 0, 0.4186], ["S", "4i", 0.3888, 0, 0.2036]], "relaxed_in": "r²SCAN+rVV10", "before_relaxation": {"source": "a calculated one from the Alexandria database", "space_group": "C2/m", "cell": {"a": 15.255, "b": 4.28, "c": 8.408, "beta": 103.85}, "sites": [["Cs", "2a", 0, 0, 0], ["Rb", "4i", 0.2605, 0, 0.7467], ["Pa", "2d", 0, 0.5, 0.5], ["S", "4i", 0.0937, 0, 0.4141], ["S", "4i", 0.3929, 0, 0.2131]]}}, "values": {"formation_energy_eV_per_atom": -1.7, "energy_above_hull_meV_per_atom": 3, "cohesive_energy_eV_per_atom": 4.4, "band_gap_eV": 1.94, "gap_is_direct": false, "least_direct_gap_eV": 1.99, "density_g_per_cm3": 4.4, "volume_Å3_per_atom": 31.31, "magnetic_order": "none", "formation_energy_with_spin_orbit_eV_per_atom": -1.708, "band_gap_with_spin_orbit_eV": 1.69, "least_direct_gap_with_spin_orbit_eV": 1.74, "dimensions_of_bonding": 3, "is_polar": false, "nearest_neighbours_Å": {"Pa–S": 2.56, "Rb–S": 3.23, "Cs–S": 3.38}, "neighbours": {"Cs": "6 S (2 at 3.38 and 4 at 3.40 Å)", "Rb": "6 S at 3.23 to 3.62 Å", "Pa": "6 S (2 at 2.56 and 4 at 2.74 Å) [PaS₆ octahedron, angles 80 to 100°]", "S1": "2 Pa at 2.74 Å (100° apart), 3 Rb (1 at 3.26 and 2 at 3.49 Å) and 1 Cs at 3.38 Å", "S2": "1 Pa at 2.56 Å, 3 Rb (2 at 3.23 and 1 at 3.62 Å) and 2 Cs at 3.40 Å"}, "lowest_mixture_of_other_formulas": [{"formula": "Rb3PaS4", "space_group": "P2/c", "share_of_atoms": 0.5, "formation_energy_eV_per_atom": -1.719, "structure_is_by_analogy": true}, {"formula": "Cs2RbPaS4", "space_group": "P2/m", "share_of_atoms": 0.5, "formation_energy_eV_per_atom": -1.686, "structure_is_from": "Alexandria"}], "energy_above_that_mixture_meV_per_atom": 3}, "notes_on_the_results": {"notes": ["Through its 6 S, Pa shares edges with 2 Pa. That count leaves out Cs and Rb.", "No moments survive from a start with parallel spins.", "The band gap is indirect, from the zone-boundary point k = (1, 0, −0.5) to the zone-boundary point k = (0.5, 0.5, 0). The least direct gap lies at the zone-boundary point k = (0.5, 0.5, 0). Here k is in the reciprocal axes of the conventional cell."]}, "run_times": {"relaxation_and_ground_state": ["The learned potential PET-MAD, first guess at the structure, which DFT may not use (8 atoms): 10 s on 4 vCPUs (Intel Xeon).", "r²SCAN+rVV10 single point, 3 runs (8 atoms): from 5 s (24 k-points) to 13 s (160 k-points) on 4 vCPUs (Intel Xeon), summing to 29 s.", "r²SCAN+rVV10 relaxation (8 atoms, 36 k-points, 7 steps): 18 s on 4 vCPUs (Intel Xeon).", "r²SCAN+rVV10 single point with band energies (8 atoms, 36 k-points, bands at 99 k-points): 5 s on 16 vCPUs (AMD EPYC).", "r²SCAN+rVV10 single point with band energies, 2 runs (8 atoms, 36 k-points): 8 s (bands at 10 k-points) and 14 s (bands at 56 k-points) on 4 vCPUs (Intel Xeon).", "r²SCAN+rVV10+SOC single point with band energies, 2 runs (8 atoms, 24 k-points): 8 s (bands at 11 k-points) and 9 s (with a search for the band edges over many further k-points) on 16 vCPUs (AMD EPYC).", "Together these used 11 vCPU-minutes."]}}